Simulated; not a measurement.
{"material": "amorphous Ge₃₆As₁₈Te₄₆", "family": "selector and phase-change alloys", "design": {"base": "Te", "second": "Ge", "second_percent": 36, "third": "As", "third_percent": 18, "fourth": null, "fourth_percent": 0}, "nominal_atomic_percent": {"As": 18.0, "Ge": 36.0, "Te": 46.0}, "method": "One cell of this glass, which learned potentials quenched from the melt and DFT then relaxed. One cell's values scatter about the glass's. The melts were cooled under a load, which was chosen to bring six trial glasses near their measured densities. So fast a quench leaves more disorder than a real glass has, and the composition may really crystallise or unmix. VASP then calculated the cells in r²SCAN+rVV10 at one k-point, without spin. A cell counts as relaxed if no force is over 0.15 eV/Å. A learned potential proposes how the ions follow a strain or a field, and directions in which it slides are pinned. That can leave one cell's modulus a fifth too high. The moduli are Voigt's averages, an upper bound. Neighbours are counted within 0.4 Å of the sum of their covalent radii but not across four-membered rings, and their means are over the atoms. The mean bond length averages each kind of bond's median. The formation energy is from the elements' crystals and molecules, whose runs had their own cutoff and k-meshes, with no correction. The electrons' responses are plain r²SCAN's. The spectrum is of independent electrons on a finer mesh, with the empty bands raised by HSE06's shift. Tauc's line is fitted where α is 100,000 to 400,000 per cm. The index is at 1550 nm, from that spectrum alone. The index leaves out the defects' absorption, below the Tauc gap or under 0.25 eV in r²SCAN. A nearly gapless cell's index can be a fifth from the others'.", "check_against_measurements": {"summary": "Against measurements on chalcogenide films and glasses, this method's mean error, and its root-mean-square error in a change, were: density 3% low and 4% (32 cases, and 1 with no value); Young's modulus 14% low and 20% (32 cases); index 7% high and 11% (18 cases); dielectric constant κ 4% high and 24% (8 cases, and 2 with no value); Tauc gap 22% low and 29% (27 cases). Over amorphous materials of all sorts, they were 1% high and 2% for 50 bond lengths, and 1% high and 13% for 53 coordination numbers. Between like materials the Tauc gap did no better than predicting no change. There were too few cases to judge dielectric constant κ. No formation energy or thermal conductivity was compared.", "properties": {"density": {"bar": "met", "least_change_taken_as_resolved": "10%"}, "Young's modulus": {"bar": "missed, with an error in a change of 20%, against a bar of 13% and 44% for predicting no change", "least_change_taken_as_resolved": "22%"}, "refractive index": {"bar": "missed, with an error in a change of 11%, against a bar of 3.5% and 22% for predicting no change", "least_change_taken_as_resolved": "13%"}, "mean bond length": {"bar": "missed, with an error in a change of 2.7% among films, against a bar of 2% and 22% for predicting no change", "least_change_taken_as_resolved": "4%"}, "mean coordination number": {"bar": "missed, with an error in a change of 13% (15% among films), against a bar of 10% and 69% for predicting no change", "least_change_taken_as_resolved": "17%"}}, "failed": {"Tauc gap, between like materials": "an error in a change of 29%, against a bar of 9% and 24% for predicting no change"}}, "doubts": ["Its gap in r²SCAN is under 0.25 eV on the spectrum's finer mesh, and defect levels often inflate such a cell's ε∞, which here is 14.2."], "atoms_in_the_cell": {"As": 18, "Ge": 36, "Te": 46}, "density_g_per_cm3": 5.247, "youngs_modulus_gpa": 24.693, "mean_coordination": 2.94, "mean_bond_length_angstrom": 2.606, "formation_energy_ev_per_atom": 0.058, "static_dielectric_constant": 21.08, "refractive_index": 4.247, "tauc_gap_ev": 0.623, "bulk_modulus_gpa": 20.496, "shear_modulus_gpa": 9.503, "electronic_dielectric_constant": 14.206, "hse06_gap_between_levels_at_gamma_ev": 0.881, "failures": [], "structure_from_the_learned_potential": {"cubic_cell_side_angstrom": 14.568, "positions_angstrom": {"As": [[4.868, 12.606, 2.157], [10.188, 3.482, 11.516], [14.399, 8.869, 3.602], [6.73, 8.494, 11.43], [3.65, 0.249, 14.025], [2.651, 11.604, 11.776], [10.987, 0.215, 11.45], [11.592, 1.284, 14.56], [11.554, 3.553, 13.607], [8.825, 1.42, 11.894], [5.08, 14.206, 5.973], [11.693, 11.374, 9.376], [3.761, 0.239, 1.947], [3.073, 9.402, 12.849], [4.427, 13.336, 8.21], [10.547, 14.199, 7.332], [11.812, 2.18, 10.159], [12.791, 8.592, 7.467]], "Ge": [[3.967, 3.282, 4.84], [12.439, 9.052, 5.089], [0.422, 2.312, 11.911], [5.464, 9.955, 12.962], [13.521, 13.132, 11.569], [13.892, 4.569, 13.324], [8.119, 6.066, 14.506], [5.034, 4.923, 1.328], [8.769, 8.802, 9.441], [5.284, 7.318, 9.637], [12.182, 7.591, 13.56], [13.652, 9.576, 13.651], [1.6, 6.316, 7.384], [13.571, 11.175, 2.925], [13.455, 0.369, 5.097], [8.828, 10.291, 13.34], [2.211, 12.786, 13.893], [11.742, 2.109, 2.316], [5.974, 1.331, 2.026], [14.465, 2.702, 5.2], [3.977, 3.704, 12.446], [9.395, 3.928, 0.275], [4.384, 12.325, 4.569], [1.468, 9.597, 5.253], [8.89, 4.848, 7.406], [5.404, 10.144, 5.153], [10.385, 1.932, 8.128], [2.409, 2.352, 8.258], [6.4, 6.489, 12.738], [12.755, 6.118, 6.715], [12.942, 11.442, 0.538], [10.242, 13.325, 9.627], [7.724, 11.747, 7.691], [2.063, 11.989, 5.226], [8.696, 8.146, 5.936], [9.155, 1.497, 14.328]], "Te": [[3.634, 8.27, 4.667], [6.028, 2.925, 14.521], [7.99, 14.356, 1.392], [10.032, 10.431, 7.432], [0.715, 9.203, 7.746], [9.929, 3.941, 2.786], [2.876, 7.849, 10.766], [0.315, 6.046, 5.015], [7.633, 13.616, 5.894], [10.782, 9.585, 11.079], [14.224, 13.556, 14.217], [7.898, 2.634, 8.366], [1.837, 12.874, 7.664], [10.776, 7.145, 4.481], [3.91, 4.42, 7.195], [7.671, 9.702, 3.997], [2.316, 1.321, 5.237], [7.144, 5.966, 5.917], [2.05, 4.027, 10.57], [11.177, 0.085, 3.851], [11.388, 11.301, 4.287], [4.51, 1.07, 9.407], [10.085, 6.447, 9.064], [7.005, 6.262, 2.282], [13.161, 14.009, 7.556], [6.431, 2.602, 4.258], [0.993, 8.068, 0.033], [14.232, 2.743, 2.518], [0.499, 13.31, 3.546], [11.017, 3.662, 6.238], [1.965, 2.298, 14.156], [6.667, 9.742, 0.626], [3.946, 6.175, 13.827], [1.152, 14.48, 10.794], [13.422, 6.366, 1.009], [2.985, 4.692, 2.873], [14.489, 10.522, 11.387], [5.804, 9.995, 7.736], [12.936, 6.261, 11.446], [5.232, 12.46, 12.396], [2.814, 11.143, 1.335], [7.777, 12.7, 10.092], [14.214, 4.91, 8.64], [6.214, 4.806, 10.819], [10.469, 12.122, 0.101], [9.824, 8.126, 0.161]]}}, "structure_relaxed_by_dft": {"cubic_cell_side_angstrom": 14.6, "positions_angstrom": {"As": [[4.873, 12.535, 2.126], [10.297, 3.518, 11.576], [14.409, 8.945, 3.416], [6.73, 8.526, 11.38], [3.682, 0.256, 14.099], [2.591, 11.706, 11.739], [11.033, 0.245, 11.501], [11.694, 1.397, 0.02], [11.523, 3.679, 13.759], [8.852, 1.474, 11.895], [4.984, 14.117, 5.941], [11.726, 11.392, 9.308], [3.807, 0.181, 2.006], [3.027, 9.419, 12.693], [4.455, 13.326, 8.244], [10.641, 14.43, 7.364], [12.033, 2.204, 10.336], [12.534, 8.335, 7.22]], "Ge": [[3.918, 3.29, 4.961], [12.369, 8.847, 4.817], [0.536, 2.316, 12.031], [5.443, 10.009, 12.882], [13.633, 13.333, 11.557], [13.908, 4.628, 13.293], [8.109, 6.139, 0.033], [5.014, 4.901, 1.389], [8.752, 8.931, 9.473], [5.359, 7.28, 9.596], [12.14, 7.666, 13.534], [13.694, 9.621, 13.622], [1.756, 6.391, 7.576], [13.531, 11.215, 2.869], [13.504, 0.265, 5.06], [8.809, 10.296, 13.423], [2.229, 12.81, 13.934], [11.668, 2.123, 2.371], [6.048, 1.245, 2.144], [14.339, 2.679, 5.327], [4.174, 3.587, 12.453], [9.222, 3.884, 0.336], [4.372, 12.207, 4.546], [1.318, 9.567, 5.251], [8.856, 5.025, 7.574], [5.356, 10.053, 5.218], [10.684, 2.124, 8.219], [2.411, 2.437, 8.368], [6.446, 6.546, 12.774], [13.027, 5.899, 6.811], [13.006, 11.506, 0.466], [10.347, 13.434, 9.594], [7.761, 11.843, 7.648], [2.055, 11.918, 5.258], [8.832, 8.143, 5.778], [9.242, 1.435, 14.324]], "Te": [[3.523, 8.163, 4.883], [6.152, 2.896, 0.141], [8.076, 14.327, 1.391], [10.06, 10.462, 7.41], [0.318, 9.211, 7.688], [9.635, 3.726, 2.867], [2.93, 7.966, 10.512], [0.512, 5.837, 5.197], [7.576, 13.742, 5.86], [10.784, 9.701, 11.108], [14.28, 13.665, 14.233], [8.112, 2.643, 8.295], [1.892, 12.739, 7.741], [10.692, 7.01, 4.088], [3.966, 4.49, 7.31], [7.585, 9.738, 3.968], [2.191, 1.398, 5.39], [7.126, 6.074, 6.022], [2.174, 4.069, 10.736], [11.248, 14.562, 3.758], [11.375, 11.217, 4.288], [4.638, 1.147, 9.228], [9.989, 6.546, 9.334], [6.911, 6.343, 2.355], [13.206, 13.911, 7.52], [6.384, 2.533, 4.403], [1.077, 8.083, 14.443], [14.118, 2.898, 2.648], [0.536, 13.264, 3.52], [11.106, 4.013, 6.268], [1.978, 2.268, 14.345], [6.571, 9.741, 0.565], [3.997, 6.068, 13.837], [1.325, 14.553, 10.833], [13.468, 6.401, 0.887], [2.933, 4.615, 2.909], [14.485, 10.685, 11.376], [5.787, 10.116, 7.796], [12.936, 6.327, 11.407], [5.232, 12.519, 12.253], [2.811, 11.115, 1.281], [7.862, 12.843, 10.049], [14.321, 4.916, 8.823], [6.305, 4.81, 10.851], [10.489, 12.095, 0.202], [9.857, 8.193, 0.276]]}}, "run_times": ["melt and quench on a learned NEP in LAMMPS, and an anneal on PET-MAD-S 1.6, 6 runs (100 atoms): 1,015 to 1,423 s each on 4 vCPUs (AMD EPYC).", "r²SCAN+rVV10 relaxation in VASP, 6 runs (100 atoms): 556 to 1,253 s each on 16 vCPUs (AMD EPYC, Intel Xeon).", "r²SCAN response to a field in VASP, 4 runs (100 atoms): 1,361 to 2,710 s each on 16 vCPUs (AMD EPYC, Intel Xeon).", "r²SCAN+rVV10 force constants in VASP, 4 runs (100 atoms): 555 to 950 s each on 16 vCPUs (AMD EPYC, Intel Xeon).", "r²SCAN+rVV10 elastic constants in VASP, 6 runs (100 atoms): 723 to 2,025 s each on 16 vCPUs (AMD EPYC, Intel Xeon).", "HSE06 levels in VASP, 4 runs (100 atoms): 226 to 274 s each on 16 vCPUs (AMD EPYC, Intel Xeon).", "r²SCAN optical spectrum in VASP, 4 runs (100 atoms): 441 to 866 s each on 16 vCPUs (AMD EPYC, Intel Xeon)."]}